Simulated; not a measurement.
{"formula": "AuAsTe4", "space_group": "C2/m", "property": "electric field gradients and quadrupole couplings", "method": {"name": "r²SCAN+rVV10", "program": "dft", "known_error": "These runs use's own PAW data, which differ from the ground state's."}, "notes": ["The gradients are for atoms at rest. Vzz is the tensor's principal value of largest size. A coupling is the size of eQVzz/h, for the isotope's tabulated quadrupole moment Q (Stone, IAEA, INDC(NDS)-0833, 2021). A site's number counts its element's sites in the structure's order.", "Spin–orbit coupling is left out, which can move the gradients at and beside Au and Te. In our tests it moved some heavy elements' by next to nothing, and Bi's in Bi₂Se₃ by over half."], "caution": "Some of these results are doubtful; see the notes after them.", "structure": {"cell": {"a": 12.725, "b": 4.216, "c": 7.134, "beta": 123.71}, "sites": [["Au", "2a", 0, 0, 0], ["As", "2d", 0, 0.5, 0.5], ["Te", "4i", 0.1483, 0, 0.4748], ["Te", "4i", 0.352, 0, 0.013]], "relaxed_in": "r²SCAN+rVV10", "starting_structure": "a calculated one from the Alexandria database"}, "values": {"sites": {"Au": {"Vzz_1e21_V_per_m2": 2.17, "asymmetry": 0.25, "Vzz_axis": "at 83° to its shortest bond (to Te)", "isotope": "197Au", "quadrupole_coupling_size_MHz": 28.8, "highest_NQR_line_MHz": 14.5}, "As": {"Vzz_1e21_V_per_m2": -1.73, "asymmetry": 0.65, "isotope": "75As", "quadrupole_coupling_size_MHz": 13.0, "highest_NQR_line_MHz": 6.94}, "Te1": {"Vzz_1e21_V_per_m2": 5.42, "asymmetry": 0.77}, "Te2": {"Vzz_1e21_V_per_m2": 5.52, "asymmetry": 0.26}}}, "ground_state": {"method": "r²SCAN+rVV10", "program": "dft", "energy_above_hull_meV_per_atom": 46, "magnetic_order": "none"}, "notes_on_the_results": {"notes": ["By Löwdin's projections in the DFT code, Au's d orbitals hold 9.60 electrons, and dxy + dx²−y² − (dxz + dyz)/2 − dz² is −0.02, with z along the axis of Vzz. These counts move charge from anions to cations, so they compare only between sites with like neighbours, and to about 0.03 electron. A positive imbalance makes Vzz more positive, but uneven p orbitals, which aren't counted, often outweigh it.", "The gradient at Au is less sure than the known error says. Those of linear gold(I) were 11 to 38% too small, and those of square-planar gold(III) up to 1.9 mm/s off, most of all where the measured one is near zero.", "At As, Te1 and Te2, a coarser mesh of k-points may change the gradient by up to a quarter, or by 0.04 × 10²¹ V/m² where it is small."]}, "run_times": {"this_property": ["r²SCAN+rVV10 single point with electric field gradients (6 atoms, 2,560 k-points): 82 s on 16 vCPUs (Intel Xeon).", "r²SCAN+rVV10 single point with electric field gradients on a coarser k-mesh as a check (6 atoms, 1,215 k-points): 3.5 min on 4 vCPUs (Intel Xeon).", "r²SCAN+rVV10 single point (6 atoms, 576 k-points): 13 s on 16 vCPUs (AMD EPYC).", "Together these used 39 vCPU-minutes."]}}